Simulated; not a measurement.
{"formula": "MgZnSe2", "space_group": "Pna2_1", "property": "point defect", "of": {"defect": "Li on Mg's site"}, "method": {"name": "HSE06 supercell at one k-point, with the atoms held where r²SCAN+rVV10 left them after a search in PBEsol, and corrected for its size", "program": "VASP 6.6.1, with our DFT code for the band gap and the permittivities, and pydefect 0.10.1 for the correction", "known_error": "Only two deep acceptors' levels were checked, which were 0.06 and 0.13 eV deeper than measured; it binds localised holes less deeply than our study in r²SCAN, by up to 2 eV in the widest gaps."}, "notes": ["Charges from +1 to −1 were calculated, in a supercell of 48 atoms whose images lie 9.7 Å apart. There, at one mean-value k-point, away from Γ, VASP relaxed nine defect structures with PBEsol, and then, with r²SCAN+rVV10, the best at each charge that the defect held. A relaxation stops, often at its first step in the second functional, once it is predicted to gain under 4 meV more in the first or 8 meV in the second, and that gain is counted. One that runs out of steps may have up to 50 meV left. The size correction (after Kumagai and Oba) uses a static permittivity of 7.7 to 8.1 by axis.", "This Li has no valence electron left to give once the defect's charge is −1, so at +1 the further holes are on the host's atoms. Only the nearest neighbours are listed, so longer bonds may be left out.", "The remaining notes are on the crystal's structure and ground state.", "The gap in r²SCAN+rVV10 is typically 20 to 30% too narrow, by our tests."], "caution": "Some of these results are doubtful; see the notes after them.", "values": {"host_band_gap_eV": 3.12, "stable_charges": null, "transition_levels": [{"charges": "+1/-1", "above_valence_band_eV": null, "below_conduction_band_eV": null}]}, "structure": {"cell": {"a": 7.081, "b": 8.201, "c": 6.677}, "sites": [["Mg", "4a", 0.0867, 0.1235, 0], ["Zn", "4a", 0.0802, 0.6258, 0.0021], ["Se", "4a", 0.0743, 0.6182, 0.3691], ["Se", "4a", 0.0912, 0.1324, 0.3847]], "relaxed_in": "r²SCAN+rVV10", "starting_structure": "a calculated one from the Alexandria database"}, "ground_state": {"method": "r²SCAN+rVV10", "program": "our DFT code", "energy_above_hull_meV_per_atom": 24, "magnetic_order": "none"}, "notes_on_the_results": {"notes": ["VASP then ran HSE06 on four of the defect's structures and on the perfect cell, with the atoms held. Those are the states that were stable in r²SCAN or might become so, and the hybrid hasn't tested any other charge. The valence-band top is the perfect cell's highest level, moved by r²SCAN's step from its k-point to the true top, and the gap of 3.1 eV is HSE06's by our DFT code.", "As the Fermi level rises through the gap, the defect's charge seems to go from +1 to −1. (+1/−1) isn't settled: at a charge of 0, the study in r²SCAN, with self-interaction taken out, traps its hole, and the hybrid binds it less than that study does, and by under 0.6 eV if at all, on a structure from that study. Whatever that state's energy, the charges +1 and −1 cross 0.31 eV above the valence-band top and 2.81 eV below the conduction-band bottom, so the acceptor level is at least that deep. The charge of +1 may not be stable at all, since the state at a charge of 0 may lie lower.", "Counting from the valence-band top, the study from r²SCAN+rVV10's energies, in the same gap, has (0/−1) at 0.62 eV. That study's energy at a charge of 0 isn't plain r²SCAN's, whose self-interaction tends to spread a carrier. The trapped hole's energy is taken from its orbital, as calculated in the same structure without that carrier.", "At a charge of −1, it has 4 Se at 2.51 Å, where Mg had 4 Se at 2.56 Å. At a charge of +1, it has 4 Se at 2.40 to 2.56 Å, where Mg had 4 Se at 2.56 Å, and lies 0.5 Å off the site, and one Se atom has moved 1.0 Å off its site, and two Se have formed a bond of 2.43 Å.", "With self-interaction taken out, the study in r²SCAN traps a hole 0.62 eV from the valence-band top, at a charge of 0. Methods can differ by half an eV or more on such a carrier, even on one structure.", "These further numbers aren't settled. A state at a charge of 0 isn't counted, since a carrier is bound less than in r²SCAN with its self-interaction taken out. If it is counted, then by HSE06's own states, at +1, 0 and −1, the metastable (0/−1) lies 0.31 eV above the valence-band top. The energy of so spread a hole depends on the cell. At its one k-point, the perfect crystal's highest filled level lies 0.18 eV below the valence-band top, and the hole gains up to 0.11 eV by exchange with itself.", "No starting structure put a second hole into the first one's distortion, so a state with two may lie lower than any here, which would deepen its level or add one.", "HSE06 often makes so wide a gap too narrow, by a few tenths of an eV or, in the widest, by over 2 eV, so levels may lie further from one edge or both than is given, and one just inside the true gap may be missed."]}, "run_times": {"this_property": ["Our DFT code, r²SCAN single point, 2 runs (16 atoms): 19 s (36 k-points) and 34 s (96 k-points) on 4 vCPUs (AMD EPYC).", "Our DFT code, r²SCAN single point with band energies (16 atoms, 36 k-points, bands at 72 k-points): 19 s on 16 vCPUs (AMD EPYC).", "Our DFT code, r²SCAN single point with band energies (16 atoms, 36 k-points, bands at 5 k-points): 22 s on 4 vCPUs (AMD EPYC).", "Our DFT code, HSE06 single point (16 atoms, 36 k-points): 2.2 min on 16 vCPUs (AMD EPYC).", "Our DFT code, r²SCAN single point with band energies (16 atoms, 54 k-points, bands at 4 k-points): 27 s on 4 vCPUs (AMD EPYC).", "Our DFT code, r²SCAN DFPT Γ-point phonons, permittivity and Born charges with their ground state (16 atoms, 48 k-points, further k-points of its own for the field's response): 2.1 min on 16 vCPUs (AMD EPYC).", "pydefect, finite-size charge corrections, 17 runs: 2 to 6 s each on 4 vCPUs, summing to 59 s.", "Its runs, timed or not, include those on the perfect crystal, and the semilocal search for the defect's structures."]}}